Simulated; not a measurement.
{"formula": "Tb2Si2O7", "space_group": "P-1", "property": "surface energy and band edges", "of": {"face": "(0 1 0)", "termination": "O (out of 3 O), with O at 0.63 Å, 2 O (out of 3 O) at 1.04 Å and Si at 1.38 Å beneath it as cut"}, "method": {"name": "r²SCAN on a slab, with HSE06 for the band edges that are marked so", "program": "our DFT code", "known_error": "In our tests on ten faces, ionisation energies were on average 0.4 eV off in HSE06 and 0.8 in r²SCAN, and up to 1.1 and 1.7 too low (MgO), and seven faces' affinities 0.3 and 0.4 eV off on average, and up to 0.9 and 1.2; the surface energy is untested."}, "notes": ["The band edges are the crystal's own, and leave out the face's states in the gap.", "The cut isn't flat, but goes round some atoms.", "The cut breaks 12.5 Tb–O (2.29 to 2.42 Å) bonds per nm², for the two new faces together.", "The band edges leave out the 4f levels of Tb, which may really lie in the gap and set the ionisation energy or the affinity.", "The slab is bare and stoichiometric. A learned potential (PET-OMat) chose its cut and starting positions, from which r²SCAN relaxed it, with its middle held. A reconstruction may have been missed.", "The remaining notes are on the crystal's structure and ground state.", "Tb is calculated as trivalent, with its 4f electrons held in the core, so their moment and levels are left out. Its PAW file is pslibrary's, regenerated with an added f projector that was set by agreement with VASP.", "Tb's filled 4f level can really lie above the anions' bands, and narrow the gap greatly.", "The gap in r²SCAN is usually too narrow, unless a real 4f level lies inside it."], "caution": "Some of these results are doubtful; see the notes after them.", "structure": {"cell": {"a": 6.628, "b": 6.655, "c": 12.049, "alpha": 94.2, "beta": 90.87, "gamma": 91.72}, "sites": [["Tb", "2i", 0.0513, 0.326, 0.1158], ["Tb", "2i", 0.1171, 0.0886, 0.3591], ["Tb", "2i", 0.3268, 0.8264, 0.1085], ["Tb", "2i", 0.369, 0.225, 0.632], ["Si", "2i", 0.1451, 0.6249, 0.3821], ["Si", "2i", 0.1549, 0.1503, 0.8839], ["Si", "2i", 0.3766, 0.7281, 0.5955], ["Si", "2i", 0.4886, 0.6676, 0.8254], ["O", "2i", 0.0009, 0.3347, 0.918], ["O", "2i", 0.0018, 0.9894, 0.8145], ["O", "2i", 0.0358, 0.2301, 0.5733], ["O", "2i", 0.0745, 0.4174, 0.3139], ["O", "2i", 0.2273, 0.9075, 0.6228], ["O", "2i", 0.2308, 0.0856, 0.0035], ["O", "2i", 0.2877, 0.7789, 0.314], ["O", "2i", 0.2885, 0.5747, 0.4909], ["O", "2i", 0.3015, 0.7094, 0.9064], ["O", "2i", 0.3482, 0.2114, 0.8137], ["O", "2i", 0.3565, 0.4879, 0.1261], ["O", "2i", 0.3784, 0.1385, 0.2108], ["O", "2i", 0.4001, 0.5733, 0.696], ["O", "2i", 0.4155, 0.1717, 0.4458]], "relaxed_in": "r²SCAN", "starting_structure": "a measured one from the Crystallography Open Database", "slab": {"atoms": 132, "thickness_A": 19.9, "surface_cell": {"a": 6.63, "b": 12.05, "gamma": 89.1}}}, "values": {"surface_energy_J_per_m2": 0.95, "ionisation_energy_eV": 7.58, "electron_affinity_eV": 2.2, "ionisation_energy_hse06_eV": 8.39, "electron_affinity_hse06_eV": 1.93, "gap_at_face_eV": 4.6, "filled_surface_states_above_valence_top_eV": 0.37, "empty_surface_states_below_conduction_bottom_eV": 0.42, "tensile_surface_stress_averaged_over_directions_N_per_m": 1.7, "outer_atoms_move_out_from_slab_middle_A": {"O": -0.72}}, "ground_state": {"method": "r²SCAN", "program": "our DFT code", "energy_above_hull_meV_per_atom": 0, "magnetic_order_without_4f_moments": "none"}, "notes_on_the_results": {"notes": ["Relaxing moves O atoms by up to 1.2 Å, so the values are of a face that has rearranged, and may no longer end as it was cut."]}, "run_times": {"this_property": ["The learned potential PET-OMat, first guess at the structure, which DFT may not use (44 atoms): 22 s on 4 vCPUs (AMD EPYC).", "The learned potential PET-OMat, screening and relaxations of candidate slabs, 4 runs: from 4.2 min (at most 128 atoms, 1 face) to 14 min (at most 200 atoms, 6 faces) on 16 vCPUs (AMD EPYC), summing to 34 min.", "Our DFT code, r²SCAN relaxation in a fixed cell, 10 runs (cell with vacuum): from 29 s (44 atoms, 9 k-points, 5 steps) to 2.9 min (132 atoms, 6 k-points, 7 steps) on 16 vCPUs, summing to 14 min.", "Our DFT code, r²SCAN single point, 17 runs: from 15 s (88 atoms, 2 k-points, cell with vacuum) to 2.0 min (132 atoms, 8 k-points, cell with vacuum) on 16 vCPUs, summing to 14 min.", "Our DFT code, r²SCAN single point, 2 runs (44 atoms, 4 k-points, cell with vacuum): 29 to 32 s each on 4 vCPUs (Intel Xeon).", "Our DFT code, r²SCAN single point with band energies, 7 runs: from 10 s (44 atoms, 18 k-points, bands at 1 k-point) to 5.0 min (132 atoms, 8 k-points, bands at 17 k-points, cell with vacuum) on 16 vCPUs, summing to 15 min.", "Our DFT code, HSE06 single point with band energies (44 atoms, 12 k-points, bands at 1 k-point): 7.2 min on 16 vCPUs (Intel Xeon).", "Our DFT code, HSE06 single point, 3 runs (88 atoms, 2 k-points, cell with vacuum): 13 to 19 min each on 32 vCPUs (Intel Xeon), summing to 44 min.", "Our DFT code, HSE06 single point, 2 runs (44 atoms, 4 k-points, cell with vacuum): 5.5 to 14 min each on 16 vCPUs (Intel Xeon).", "Together these used 51 vCPU-hours.", "These runs were for 5 cuts of its faces together."]}}